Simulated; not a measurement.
{"subject": "A step of wet etching: the Si–O bond of SiF–O at a corner of the cube Si₈O₁₂, whose other corners bear H, attacked in water by OH⁻, with 3 further water molecules", "context": "The cluster is a free molecule that stands for one site of SiO₂, with no lattice to hold it. The etchant is met in TMAH, KOH and ammonia baths. Clusters and etchants are crossed systematically, so this needn't be a workable etch, and one step's rate isn't a film's etch rate.", "cluster_smiles": "F[Si:1]12O[SiH]3O[SiH]4O[SiH]5O[SiH](O3)O[SiH](O[SiH](O5)O[SiH](O4)O1)[O:2]2", "etchant_smiles": "[OH-:3]", "numbered_atoms": "1 is the centre, 2 leaves it, and 3 or an atom like it attacks. Protons on N, O, S and halogens are free to move, so the names are of the starting forms.", "total_charge": -1, "method": {"search": "A learned potential (OrbMol-v2), with a correction for the solvent that we fitted to DFT, searched at random for the complexes, intermediates and saddles, with protons passing directly or by way of the other molecules. It kept only paths on which the named etchant breaks the named bond, though a water may bind the centre too, and which leave the cluster's other bonds whole. So an attack by another of the molecules, on another bond or on a capping group may be faster. Most of that search ran on a quicker network that we taught to copy the potential, which then refined the lowest. All structures are closed shells, so no path by way of radicals, or of the solid's own electrons and holes, was searched.", "structures_and_vibrations": "B3LYP-D4 in PySCF, in a C-PCM continuum of water with SMD's radii (but at least 2 Å for metals), then converged the lowest candidates, followed each saddle downhill to both its ends by relaxations in short steps, and gave the vibrations, by differences of its forces. Its basis is def2-SVP on H to F, and def2-TZVP on heavier atoms without the main groups' f functions, with diffuse functions on N, chalcogens and halogens. Every structure, vibration and energy here is from DFT or beyond. ", "energies": "Final energies are single points by PySCF, in the def2-TZVPD basis with density fitting, in SMD's continuum of water at 25 °C, with SMD18's radii for Br and I and at least 2 Å for each metal. Elements past Kr have def2's scalar-relativistic core potentials, and there is no other relativity, no spin–orbit coupling and no counterpoise correction. The second continuum is C-PCM, with 1.2 times the van der Waals radii (1.32 Å for H, and at least 2.4 Å for metals) and no surface tensions. The values in a vacuum are on the same structures. There most ions with two or more negative charges don't bind their last electrons, which only the basis holds in.", "charges_and_bond_orders": "Charges, Wiberg's bond orders (both in intrinsic atomic orbitals) and frontier levels are ωB97M-V's in SMD. Atoms are numbered by their lines in that point's own structure, and angles are in degrees.", "free_energies": "A free energy adds to each method's energy the zero-point and thermal terms of a rigid rotor and harmonic oscillator, with Grimme's free-rotor entropy for soft modes, at 1 mol/L. Each state is the lowest arrangement that was found for it, with no symmetry number or entropy of conformers, so values are for one bond. Changes of conformer and of hydrogen bonds, the moves of protons away from an intermediate's centre or within the reactants' and products' complexes, and a metal's uptake of water are all taken to be fast.", "barriers_and_rates": "The barrier is the largest rise in free energy along the path, from the separate reactants, their complex, or any intermediate that is reached before that rise's top. B3LYP-D4, with estimated thermal terms, judges which minima off the path are so reached. But where such a minimum seemed deep enough to raise the barrier, and its way in lay within about 30 kJ/mol of that top, ωB97M-V at 25 °C settles it for all methods. Every method's barrier is along the path that is lowest by ωB97M-V, which needn't be its own lowest. Rates are Eyring's, with no tunnelling or recrossing. The continuum is that of pure water at 25 °C at every temperature, which is a rough stand-in for a hot or concentrated bath, and its own entropy is counted in the energy. Bringing molecules together costs a gas's entropy here, so a barrier from the separate reactants probably grows too fast with temperature, by roughly 15 kJ/mol in 100 K, and these rates give no reliable activation energy."}, "known_errors": "These calculations missed their check against measurements, in every method. On 31 measured rates of molecules in water, ωB97M-V's barriers are 13 kJ/mol (17%) off on average, which is over a hundredfold in rate. It orders 49 of 53 clearly different pairs of molecules' rates rightly, but its differences are about as far off as the measured ones are large. Against 19 etch rates of Si, Ge and their compounds, each taken as one site's barrier, it's 27 kJ/mol (30%) off, and orders only 16 of 21 clear pairs rightly, so it doesn't predict selectivities. Its 22 activation energies are 30 kJ/mol (51%) too low on average. No molecule tested an oxidation, fluoride's attack on Si, or any bond of Si or Ge but Si–O, and nothing tested HfO₂, ZrO₂, a low-k film or any III–V compound but AlN. For Si–O bonds, ωB97M-V's barriers are 13 kJ/mol (19%) too high on average for four methylsiloxanes with H₃O⁺ and OH⁻, but 30 (30%) too low against six etch rates of silica. Water's own path also runs in such a bath, so a barrier above water's doesn't mean that this etchant slows the step. In our own tests, three new searches in place of the one, with an earlier and less thorough way of following them up, moved 102 barriers by 4 kJ/mol (6%) on average, 13 of them by over 10, and by at most 26. Converging and vibrating the structures again in a triple-zeta basis on every atom moved 21 smaller cases' barriers by 1.2 kJ/mol (1.4%) on average, and by at most 4. The forces leave out the grid's response. Adding it, on a finer grid, moved 34 structures' free energies by 0.3 kJ/mol on average (0.4% of a typical barrier), and by at most 3.", "separate_reactants": {"about": "The zero of every level is the cluster alone at 1 mol/L, and the etchant together with its waters at 1 mol/L, each in the continuum.", "cluster": {"centre": "Si2", "centre's_charge": 2.03, "centre's_neighbours": [{"atoms": "Si2–O21", "group": "O(Si), which leaves", "length_ang": 1.613, "bond_order": 0.74, "charge": -1.01, "hydrogen_bonds_accepted": 0}, {"atoms": "Si2–F1", "group": "F", "length_ang": 1.592, "bond_order": 0.66, "charge": -0.57, "hydrogen_bonds_accepted": 0, "angle_from_the_leaving_atom": 108}, {"atoms": "Si2–O3", "group": "O(Si)", "length_ang": 1.613, "bond_order": 0.74, "charge": -1.01, "hydrogen_bonds_accepted": 0, "angle_from_the_leaving_atom": 111}, {"atoms": "Si2–O20", "group": "O(Si)", "length_ang": 1.613, "bond_order": 0.74, "charge": -1.01, "hydrogen_bonds_accepted": 0, "angle_from_the_leaving_atom": 111}], "highest_filled_eV": -11.425, "lowest_empty_eV": 0.795}, "etchant_with_its_waters": {"molecules": "OH⁻ + 3 H₂O", "highest_filled_eV": -9.85}}, "mechanism": "associative: the centre takes a new group, and the bond breaks afterwards", "lowest_path_found": [{"point": "the reactants' complex", "molecules": "Si₈H₇O₁₂F + OH⁻ + 3 H₂O", "free_energy_at_25_C_kJ_per_mol": {"ωB97M-V": 38.7, "PBE0-D3(BJ)": 39.0, "r²SCAN-D4": 35.4, "LC-ωPBE-D3(BJ)": 40.4, "ωB97M-V in C-PCM": 44.5}, "energy_without_thermal_terms_by_ωB97M-V_kJ_per_mol": -23.4, "centre": "Si2", "centre's_charge": 2.01, "centre's_neighbours": [{"atoms": "Si2–O21", "group": "O(Si), which leaves", "length_ang": 1.617, "bond_order": 0.73, "charge": -1.0, "hydrogen_bonds_accepted": 0}, {"atoms": "Si2–F1", "group": "F", "length_ang": 1.59, "bond_order": 0.66, "charge": -0.56, "hydrogen_bonds_accepted": 0, "angle_from_the_leaving_atom": 108}, {"atoms": "Si2–O3", "group": "O(Si)", "length_ang": 1.61, "bond_order": 0.75, "charge": -1.01, "hydrogen_bonds_accepted": 0, "angle_from_the_leaving_atom": 111}, {"atoms": "Si2–O20", "group": "O(Si)", "length_ang": 1.616, "bond_order": 0.73, "charge": -1.0, "hydrogen_bonds_accepted": 0, "angle_from_the_leaving_atom": 111}]}, {"point": "saddle 1", "what": "Between the two ends of its descents, Si2–O24 forms.", "unstable_mode_per_cm": "86i", "that_mode_mostly_changes": ["Si2–O24"], "free_energy_at_25_C_kJ_per_mol": {"ωB97M-V": 54.2, "PBE0-D3(BJ)": 59.2, "r²SCAN-D4": 49.4, "LC-ωPBE-D3(BJ)": 60.8, "ωB97M-V in C-PCM": 55.4}, "energy_without_thermal_terms_by_ωB97M-V_kJ_per_mol": -13.0, "centre": "Si2", "centre's_charge": 1.99, "centre's_neighbours": [{"atoms": "Si2–O21", "group": "O(Si), which leaves", "length_ang": 1.616, "bond_order": 0.73, "charge": -1.0, "hydrogen_bonds_accepted": 0}, {"atoms": "Si2–F1", "group": "F", "length_ang": 1.593, "bond_order": 0.65, "charge": -0.56, "hydrogen_bonds_accepted": 0, "angle_from_the_leaving_atom": 113}, {"atoms": "Si2–O3", "group": "O(Si)", "length_ang": 1.615, "bond_order": 0.73, "charge": -1.0, "hydrogen_bonds_accepted": 0, "angle_from_the_leaving_atom": 116}, {"atoms": "Si2–O20", "group": "O(Si)", "length_ang": 1.642, "bond_order": 0.69, "charge": -1.01, "hydrogen_bonds_accepted": 0, "angle_from_the_leaving_atom": 105}, {"atoms": "Si2–O24", "group": "OH", "length_ang": 2.755, "bond_order": 0.11, "charge": -0.93, "hydrogen_bonds_accepted": 2, "angle_from_the_leaving_atom": 78}]}, {"point": "intermediate 1", "what": "an adduct", "molecules": "Si₈H₈O₁₃F⁻ + 3 H₂O", "free_energy_at_25_C_kJ_per_mol": {"ωB97M-V": -35.8, "PBE0-D3(BJ)": -21.3, "r²SCAN-D4": -28.7, "LC-ωPBE-D3(BJ)": -29.5, "ωB97M-V in C-PCM": -37.2}, "energy_without_thermal_terms_by_ωB97M-V_kJ_per_mol": -115.2, "centre": "Si2", "centre's_charge": 1.91, "centre's_neighbours": [{"atoms": "Si2–O21", "group": "O(Si), which leaves", "length_ang": 1.728, "bond_order": 0.54, "charge": -1.02, "hydrogen_bonds_accepted": 0}, {"atoms": "Si2–F1", "group": "F", "length_ang": 1.747, "bond_order": 0.47, "charge": -0.63, "hydrogen_bonds_accepted": 1, "angle_from_the_leaving_atom": 178}, {"atoms": "Si2–O3", "group": "O(Si)", "length_ang": 1.678, "bond_order": 0.65, "charge": -1.01, "hydrogen_bonds_accepted": 0, "angle_from_the_leaving_atom": 92}, {"atoms": "Si2–O20", "group": "O(Si)", "length_ang": 1.674, "bond_order": 0.65, "charge": -1.01, "hydrogen_bonds_accepted": 0, "angle_from_the_leaving_atom": 92}, {"atoms": "Si2–O22", "group": "OH", "length_ang": 1.687, "bond_order": 0.69, "charge": -0.88, "hydrogen_bonds_accepted": 1, "angle_from_the_leaving_atom": 90}]}, {"point": "saddle 2", "what": "Between the two ends of its descents, Si2–O21 breaks.", "unstable_mode_per_cm": "179i", "that_mode_mostly_changes": ["Si2–O21"], "free_energy_at_25_C_kJ_per_mol": {"ωB97M-V": 5.0, "PBE0-D3(BJ)": 14.1, "r²SCAN-D4": 4.6, "LC-ωPBE-D3(BJ)": 13.0, "ωB97M-V in C-PCM": 3.4}, "energy_without_thermal_terms_by_ωB97M-V_kJ_per_mol": -73.0, "centre": "Si2", "centre's_charge": 1.95, "centre's_neighbours": [{"atoms": "Si2–O21", "group": "O(Si), which leaves", "length_ang": 2.35, "bond_order": 0.21, "charge": -1.02, "hydrogen_bonds_accepted": 2}, {"atoms": "Si2–F1", "group": "F", "length_ang": 1.656, "bond_order": 0.56, "charge": -0.62, "hydrogen_bonds_accepted": 0, "angle_from_the_leaving_atom": 178}, {"atoms": "Si2–O3", "group": "O(Si)", "length_ang": 1.629, "bond_order": 0.7, "charge": -1.0, "hydrogen_bonds_accepted": 0, "angle_from_the_leaving_atom": 82}, {"atoms": "Si2–O20", "group": "O(Si)", "length_ang": 1.631, "bond_order": 0.7, "charge": -1.0, "hydrogen_bonds_accepted": 0, "angle_from_the_leaving_atom": 83}, {"atoms": "Si2–O22", "group": "OH", "length_ang": 1.625, "bond_order": 0.79, "charge": -0.89, "hydrogen_bonds_accepted": 1, "angle_from_the_leaving_atom": 83}]}, {"point": "the products' complex", "molecules": "Si₈H₈O₁₃F⁻ + 3 H₂O", "free_energy_at_25_C_kJ_per_mol": {"ωB97M-V": -34.4, "PBE0-D3(BJ)": -33.7, "r²SCAN-D4": -38.8, "LC-ωPBE-D3(BJ)": -30.1, "ωB97M-V in C-PCM": -37.2}, "energy_without_thermal_terms_by_ωB97M-V_kJ_per_mol": -103.3, "centre": "Si2", "centre's_charge": 1.96, "centre's_neighbours": [{"atoms": "Si2–O21", "group": "OH(Si), which leaves", "length_ang": 3.587, "bond_order": 0, "charge": -0.94, "hydrogen_bonds_accepted": 0}, {"atoms": "Si2–F1", "group": "F", "length_ang": 1.619, "bond_order": 0.61, "charge": -0.59, "hydrogen_bonds_accepted": 0}, {"atoms": "Si2–O3", "group": "O(Si)", "length_ang": 1.632, "bond_order": 0.69, "charge": -1.02, "hydrogen_bonds_accepted": 0}, {"atoms": "Si2–O20", "group": "O(Si)", "length_ang": 1.635, "bond_order": 0.69, "charge": -1.01, "hydrogen_bonds_accepted": 0}, {"atoms": "Si2–O23", "group": "O", "length_ang": 1.573, "bond_order": 0.96, "charge": -1.03, "hydrogen_bonds_accepted": 3}]}], "barrier": {"at_25_C_kJ_per_mol": {"ωB97M-V": 54.2, "PBE0-D3(BJ)": 59.2, "r²SCAN-D4": 49.4, "LC-ωPBE-D3(BJ)": 60.8, "ωB97M-V in C-PCM": 55.4}, "range_over_the_methods_kJ_per_mol": 11.4, "that_range_as_percent_of_ωB97M-V's_barrier": 21, "by_ωB97M-V_it_runs": "from the separate reactants to saddle 1", "its_parts_by_ωB97M-V_kJ_per_mol": {"energy_in_a_vacuum": -65.3, "the_continuum": 52.2, "zero_point_energy": 7.7, "thermal_enthalpy": -2.0, "minus_T_times_entropy": 61.6}, "the_same_rise_by_the_structures'_B3LYP-D4_kJ_per_mol": 47.9}, "rates": [{"celsius": 25, "barrier_by_ωB97M-V_kJ_per_mol": 54.2, "log10_of_the_rate_per_second_with_1_mol_per_L_of_etchant": {"ωB97M-V": 3.3, "PBE0-D3(BJ)": 2.4, "r²SCAN-D4": 4.1, "LC-ωPBE-D3(BJ)": 2.1, "ωB97M-V in C-PCM": 3.1}, "log10_of_the_dilute_rate_constant_from_the_separate_reactants_by_ωB97M-V_L_per_mol_s": 3.3}, {"celsius": 80, "barrier_by_ωB97M-V_kJ_per_mol": 65.5, "log10_of_the_rate_per_second_with_1_mol_per_L_of_etchant": {"ωB97M-V": 3.2, "PBE0-D3(BJ)": 2.4, "r²SCAN-D4": 3.9, "LC-ωPBE-D3(BJ)": 2.2, "ωB97M-V in C-PCM": 3.0}}], "net_reaction": {"about": "That bond's reaction with the neutral reagent, between separate molecules in the continuum with no explicit water, each at 1 mol/L but for water, which is pure. Against eight measured equilibria, ωB97M-V's net reactions are 28 kJ/mol (109%) too favourable for the four in which HF replaces a borate's OH, and 6 (47%) off on average for the rest.", "smiles": "F[Si]12O[SiH]3O[SiH]4O[SiH]5O[SiH](O3)O[SiH](O[SiH](O5)O[SiH](O4)O1)O2 + O >> O[SiH]1O[SiH]2O[SiH]3O[SiH](O1)O[SiH]1O[SiH](O3)O[SiH](O2)O[Si](O)(F)O1", "free_energy_at_25_C_kJ_per_mol": {"ωB97M-V": 19.6, "PBE0-D3(BJ)": 16.9, "r²SCAN-D4": 14.4, "LC-ωPBE-D3(BJ)": 21.7, "ωB97M-V in C-PCM": 18.5}, "energy_without_thermal_terms_by_ωB97M-V_kJ_per_mol": -9.6}, "other_saddles_or_held_points": {"about": "These are the structures' own B3LYP-D4 energies, with no thermal terms, above the reactants' complex. None is on the paths above.", "list": [{"between": ["intermediate 1", "an adduct"], "is_a_saddle": true, "energy_kJ_per_mol": 12.7, "changing_bonds_ang": ["O–H 1.04", "O–H 1.30", "O–H 1.49", "O–H 1.15"]}, {"between": ["the reactants' complex", "an adduct"], "is_a_saddle": true, "energy_kJ_per_mol": 19.5, "changing_bonds_ang": ["Si–O 2.30"]}]}, "starts_in_the_search": 11271, "series": ["SiF with three bridges to a siloxane cage, in which what changes is the cage", "SiF–O at a corner of the cube Si₈O₁₂, whose other corners bear H with each etchant"], "structures_ang": {"the separate cluster": ["F 2.967 1.187 -2.805", "Si 1.857 0.744 -1.755", "O 2.421 1.048 -0.274", "Si 2.157 0.998 1.343", "O 1.902 -0.551 1.775", "Si 1.023 -1.920 1.645", "O -0.522 -1.598 2.054", "Si -1.900 -0.762 1.796", "O -1.592 0.832 1.956", "Si -0.767 2.156 1.484", "O 0.831 1.881 1.676", "O -1.067 2.435 -0.096", "Si -1.033 1.926 -1.643", "O -1.895 0.550 -1.776", "Si -2.157 -0.998 -1.330", "O -2.419 -1.051 0.277", "O -0.831 -1.882 -1.683", "Si 0.759 -2.168 -1.483", "O 1.067 -2.430 0.095", "O 1.586 -0.833 -1.956", "O 0.522 1.602 -2.049", "H 3.316 1.538 2.045", "H 1.571 -2.949 2.523", "H -2.918 -1.173 2.758", "H -1.174 3.310 2.280", "H -1.569 2.953 -2.529", "H -3.313 -1.531 -2.044", "H 1.178 -3.313 -2.282"], "the reactants' complex": ["F -1.380 2.556 1.623", "Si -1.107 1.167 0.898", "O -2.459 0.296 0.967", "Si -3.304 -1.068 0.638", "O -2.533 -2.328 1.323", "Si -1.158 -3.190 1.497", "O -0.717 -3.785 0.046", "Si -0.345 -3.575 -1.528", "O -1.562 -2.769 -2.258", "Si -2.496 -1.439 -2.366", "O -3.340 -1.268 -0.979", "O -1.541 -0.131 -2.563", "Si -0.317 0.832 -2.097", "O 1.040 -0.049 -1.926", "Si 1.814 -1.317 -1.248", "O 1.019 -2.687 -1.641", "O 1.789 -1.151 0.373", "Si 1.012 -0.937 1.783", "O 0.016 -2.198 2.046", "O 0.099 0.428 1.677", "O -0.697 1.484 -0.634", "O 1.570 2.624 3.389", "O 0.485 4.392 -0.610", "O 3.504 1.717 -0.456", "O 2.308 3.486 1.035", "H -4.659 -0.951 1.165", "H -1.372 -4.280 2.443", "H -0.149 -4.870 -2.173", "H -3.415 -1.561 -3.493", "H -0.111 1.908 -3.060", "H 3.187 -1.383 -1.734", "H 1.959 -0.796 2.882", "H 0.967 1.892 3.195", "H 1.187 4.040 0.036", "H -0.112 3.642 -0.748", "H 3.032 2.412 0.121", "H 2.993 1.689 -1.277", "H 2.936 4.208 1.180", "H 1.857 2.959 2.472"], "saddle 1": ["F 1.363 1.999 2.566", "Si 0.445 1.226 1.518", "O 0.863 -0.320 1.313", "Si 0.579 -1.774 0.631", "O -0.851 -2.342 1.177", "Si -2.463 -2.162 1.342", "O -3.144 -2.068 -0.138", "Si -3.262 -1.290 -1.567", "O -1.802 -1.290 -2.296", "Si -0.224 -0.875 -2.269", "O 0.488 -1.585 -0.986", "O -0.111 0.744 -2.123", "Si -0.435 2.137 -1.347", "O -2.055 2.318 -1.240", "Si -3.442 1.712 -0.628", "O -3.724 0.251 -1.297", "O -3.285 1.540 0.985", "Si -2.581 0.835 2.279", "O -2.767 -0.783 2.157", "O -0.998 1.196 2.300", "O 0.180 2.064 0.161", "O 4.042 -0.428 1.843", "O 3.289 0.425 -1.928", "O 2.964 1.367 0.410", "O 4.228 -1.841 -0.580", "H 1.640 -2.711 0.978", "H -3.018 -3.301 2.068", "H -4.241 -1.961 -2.418", "H 0.423 -1.314 -3.502", "H 0.139 3.268 -2.070", "H -4.549 2.615 -0.929", "H -3.222 1.309 3.503", "H 3.601 0.347 1.303", "H 3.169 0.876 -0.997", "H 4.035 0.884 -2.341", "H 3.296 2.263 0.549", "H 3.334 -0.775 2.404", "H 4.187 -1.451 0.323", "H 3.908 -1.105 -1.151"], "intermediate 1": ["F -0.085 2.907 1.715", "Si 0.288 1.671 0.537", "O -0.685 2.485 -0.561", "Si -1.653 2.099 -1.799", "O -2.789 1.037 -1.292", "Si -3.310 -0.402 -0.748", "O -3.035 -1.537 -1.894", "Si -1.822 -2.263 -2.710", "O -1.073 -1.152 -3.636", "Si -0.138 0.178 -3.795", "O -0.862 1.447 -3.075", "O 1.313 -0.121 -3.105", "Si 1.762 -0.313 -1.528", "O 1.641 -1.916 -1.154", "Si 0.410 -2.785 -0.520", "O -0.773 -2.902 -1.641", "O -0.174 -2.063 0.818", "Si -1.131 -0.910 1.481", "O -2.512 -0.820 0.605", "O -0.440 0.549 1.544", "O 0.700 0.466 -0.630", "O 1.922 2.033 0.747", "O 1.579 -0.371 4.121", "O 3.070 -0.245 1.814", "O 0.397 2.167 4.359", "H -2.323 3.313 -2.270", "H -4.746 -0.341 -0.479", "H -2.369 -3.321 -3.557", "H 0.052 0.466 -5.216", "H 3.163 0.092 -1.404", "H 0.889 -4.124 -0.182", "H -1.472 -1.341 2.838", "H 2.773 0.600 1.403", "H 0.805 1.276 4.275", "H 2.154 -0.349 3.316", "H 4.024 -0.142 1.949", "H 2.184 -0.548 4.856", "H 0.189 2.428 3.441", "H 2.079 2.751 1.378"], "saddle 2": ["F -3.231 0.078 -1.084", "Si -1.954 -0.554 -0.242", "O -1.473 0.821 0.487", "Si -0.838 2.307 0.406", "O -0.625 2.723 -1.161", "Si -0.009 2.409 -2.635", "O 1.618 2.358 -2.540", "Si 2.973 1.806 -1.817", "O 2.867 2.075 -0.213", "Si 2.111 1.674 1.182", "O 0.608 2.317 1.161", "O 2.031 0.064 1.309", "Si 1.405 -1.408 0.884", "O 1.967 -1.716 -0.637", "Si 2.392 -1.262 -2.130", "O 3.114 0.205 -2.090", "O 1.055 -1.152 -3.071", "Si -0.499 -0.661 -2.978", "O -0.560 0.964 -3.153", "O -1.062 -1.062 -1.508", "O -0.180 -1.447 1.016", "O -2.828 -1.637 0.597", "O -3.600 -0.444 3.154", "O -1.419 -3.559 1.924", "O -0.827 -0.383 3.444", "H -1.714 3.282 1.053", "H -0.416 3.454 -3.572", "H 4.137 2.504 -2.357", "H 2.855 2.243 2.305", "H 2.063 -2.396 1.762", "H 3.314 -2.229 -2.724", "H -1.271 -1.289 -4.049", "H -2.386 -2.358 1.108", "H -2.636 -0.369 3.342", "H -3.609 -0.842 2.264", "H -0.773 -2.838 1.669", "H -1.525 -3.478 2.884", "H -0.484 0.523 3.466", "H -0.590 -0.725 2.541"], "the products' complex": ["F 1.697 -1.851 2.680", "Si 1.056 -0.893 1.543", "O 0.384 -1.905 0.453", "Si -0.715 -2.990 -0.043", "O -2.130 -2.721 0.727", "Si -3.339 -1.684 1.075", "O -3.915 -1.048 -0.313", "Si -3.627 -0.173 -1.659", "O -2.626 -1.009 -2.636", "Si -1.191 -1.752 -2.871", "O -0.931 -2.799 -1.647", "O -0.005 -0.644 -2.915", "Si 0.731 0.698 -2.325", "O -0.267 1.378 -1.222", "Si -1.625 1.981 -0.576", "O -2.918 1.235 -1.241", "O -1.611 1.699 1.028", "Si -1.592 0.631 2.261", "O -2.763 -0.482 2.013", "O -0.150 -0.113 2.325", "O 2.153 0.347 -1.639", "O 1.911 2.725 1.139", "O 2.144 0.054 0.914", "O 4.725 2.825 1.355", "O 4.752 0.007 1.470", "H -0.277 -4.359 0.226", "H -4.411 -2.387 1.775", "H -4.885 0.094 -2.351", "H -1.229 -2.490 -4.132", "H 0.951 1.611 -3.455", "H -1.729 3.421 -0.807", "H -1.848 1.330 3.517", "H 1.589 3.026 0.276", "H 1.941 1.733 1.064", "H 2.179 0.198 -0.632", "H 3.750 2.912 1.264", "H 4.855 1.851 1.383", "H 5.190 -0.422 0.720", "H 3.777 -0.035 1.258"]}, "run_times": ["search by a learned potential (OrbMol-v2) plus a model of solvation (39 atoms): 1,048 s on 32 vCPUs (AMD EPYC).", "convergence of saddles, with the descents to their ends, by B3LYP-D4 in C-PCM water, in PySCF, 4 runs (39 atoms): 2,453 to 4,587 s each on 32 vCPUs (AMD EPYC, Intel Xeon).", "relaxation of the lowest candidates by B3LYP-D4 in C-PCM water, in PySCF, 4 runs (31 to 39 atoms): 1,131 to 2,531 s each on 32 vCPUs (AMD EPYC, Intel Xeon).", "vibrations by B3LYP-D4 in C-PCM water, in PySCF, 19 runs (28 to 39 atoms): 860 to 3,449 s each on 32 vCPUs (AMD EPYC, Intel Xeon).", "def2-TZVPD single points in PySCF, in four functionals in SMD water, and in ωB97M-V also in C-PCM and a vacuum, 7 runs (39 atoms): 841 to 1,701 s each on 32 vCPUs (AMD EPYC, Intel Xeon).", "search by a learned potential (OrbMol-v2) plus a model of solvation, 4 runs (11 to 31 atoms): 147 to 826 s each on 16 vCPUs (AMD EPYC).", "relaxation of the lowest candidates by B3LYP-D4 in C-PCM water, in PySCF (28 atoms): 139 s on 16 vCPUs (AMD EPYC).", "relaxation of the lowest candidates by B3LYP-D4 in C-PCM water, in PySCF, 2 runs (3 to 11 atoms): 17 to 108 s each on 4 vCPUs (AMD EPYC).", "vibrations by B3LYP-D4 in C-PCM water, in PySCF, 2 runs (3 to 11 atoms): 7 to 101 s each on 4 vCPUs (AMD EPYC).", "search by a learned potential (OrbMol-v2) plus a model of solvation (3 atoms): 10 s on 4 vCPUs (AMD EPYC).", "def2-TZVPD single points in PySCF, in four functionals in SMD water, and in ωB97M-V also in C-PCM and a vacuum, 2 runs (28 to 31 atoms): 742 to 1,196 s each on 16 vCPUs (AMD EPYC).", "def2-TZVPD single points in PySCF, in four functionals in SMD water, and in ωB97M-V also in C-PCM and a vacuum, 2 runs (3 to 11 atoms): 18 to 74 s each on 4 vCPUs (AMD EPYC)."]}